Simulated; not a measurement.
{"formula": "HfTi3In3", "space_group": "P6_3/m", "property": "relaxed structure and formation energy", "method": {"name": "r²SCAN", "program": "dft", "known_error": "On alloys and other crystals with few anions or none in our tests, it missed measured formation enthalpies by 0.05 eV per atom and volumes by 1.5% on average. Its competing phases and elements may have used any of our builds. Put on one zero, their energies agreed within 0.13 meV per atom in nine of ten, but about one magnetic run in fifty ended in another state."}, "notes": ["A learned potential took the relaxation's first steps, and DFT finished it. No distortion of lower symmetry was looked for, except any that an order of spins or orbitals brings, so the crystal may be unstable against one.", "The values with spin–orbit coupling rest on a further run, with no atom moved and the spins started along c. All the others leave it out.", "The hull is built from a list of measured and predicted phases of these elements, in the same method. Most of those were relaxed by a learned potential and then loosely by DFT, which in a few left the potential's cell as it was.", "In our tests the cohesive energies of 22 transition metals missed by 0.4 eV per atom on average, and a compound carries its elements' errors in proportion.", "The states at the Fermi level are averaged over about 0.1 eV.", "The formation energy is relative to hcp Hf, ω-Ti (lower in r²SCAN than its usual form) and tetragonal In.", "Our list of phases has no other structure of this formula, so none was compared.", "r²SCAN can give a metal moments that are too large, or that the real one lacks, and can choose the wrong order."], "caution": "Some of these results are doubtful; see the notes after them.", "values": {"formation_energy_eV_per_atom": -0.159, "energy_above_hull_meV_per_atom": 90, "cohesive_energy_eV_per_atom": 4.1, "band_gap_eV": 0.0, "states_at_fermi_level_per_eV_per_atom": 0.4, "unenhanced_sommerfeld_coefficient_mJ_per_K2_per_mol_of_atoms": 0.94, "density_g_per_cm3": 7.98, "volume_Å3_per_atom": 19.82, "magnetic_order": "antiferromagnetic", "kind_of_order_is_decided_in_this_method": true, "net_moment_μB_per_formula_unit": 0.0, "formation_energy_with_spin_orbit_eV_per_atom": -0.162, "band_gap_with_spin_orbit_eV": 0.0, "states_at_fermi_level_with_spin_orbit_per_eV_per_atom": 0.4, "dimensions_of_bonding": 3, "is_polar": false, "nearest_neighbours_Å": {"Ti–In": 2.81, "Hf–In": 3.01}, "neighbours": {"Hf": "9 In (3 at 3.01 and 6 at 3.09 Å) and 3 Ti at 3.23 Å [anticuboctahedron]", "Ti": "5 In at 2.81 to 3.18 Å, 6 Ti at 2.96 Å and 1 Hf at 3.23 Å [anticuboctahedron]", "In": "5 Ti at 2.81 to 3.18 Å, 3 Hf (1 at 3.01 and 2 at 3.09 Å) and 4 In (2 at 3.04 and 2 at 3.33 Å) [anticuboctahedron]"}, "lowest_mixture_of_other_formulas": [{"formula": "TiIn", "space_group": "P4/mmm", "share_of_atoms": 0.476, "formation_energy_eV_per_atom": -0.263, "structure_is_from": "the Materials Project"}, {"formula": "Hf3Ti2In3", "space_group": "P6_3/mcm", "share_of_atoms": 0.381, "formation_energy_eV_per_atom": -0.24, "structure_is_by_analogy": true}, {"formula": "Ti2In", "space_group": "I4/mmm", "share_of_atoms": 0.143, "formation_energy_eV_per_atom": -0.227, "structure_is_from": "OQMD"}], "energy_above_that_mixture_meV_per_atom": 90}, "structure": {"cell": {"a": 8.147, "c": 4.827}, "sites": [["Hf", "2c", "1/3", "2/3", 0.25], ["Ti", "6h", 0.0224, 0.2203, 0.25], ["In", "6h", 0.4515, 0.3708, 0.25]], "relaxed_in": "r²SCAN", "before_relaxation": {"source": "a calculated one from the Alexandria database", "space_group": "P6_3/m", "cell": {"a": 8.157, "c": 4.84}, "sites": [["Hf", "2c", "1/3", "2/3", 0.25], ["Ti", "6h", 0.0221, 0.2196, 0.25], ["In", "6h", 0.4518, 0.3697, 0.25]]}}, "notes_on_the_results": {"notes": ["In its magnetic order, a distortion shifts atoms by up to 0.02 Å, which is averaged out in the structure that is given."]}, "run_times": {"relaxation_and_ground_state": ["The learned potential PET-MAD, first guess at the structure, which DFT may not use (14 atoms): 12 s on 4 vCPUs (AMD EPYC).", "r²SCAN single point, 2 runs (14 atoms): 18 s (200 k-points, light settings) and 24 s (45 k-points, spin-polarised) on 4 vCPUs (Intel Xeon).", "r²SCAN single point, 17 runs (spin-polarised): from 13 s to 3.7 min (both of those: 14 atoms, 200 k-points, light settings) on 16 vCPUs, summing to 23 min.", "r²SCAN relaxation, 2 runs (spin-polarised, 6 steps): 34 s (14 atoms, 200 k-points) and 86 s (28 atoms, 72 k-points) on 16 vCPUs (Intel Xeon).", "r²SCAN single point with band energies (28 atoms, 180 k-points, bands at 129 k-points, spin-polarised): 3.7 min on 16 vCPUs (Intel Xeon).", "r²SCAN single point with density of states (28 atoms, 32 k-points, 256-point k-mesh for the density of states, spin-polarised): 48 s on 16 vCPUs (AMD EPYC).", "r²SCAN+SOC single point with density of states (28 atoms, 32 k-points, 256-point k-mesh for the density of states): 6.7 min on 16 vCPUs (Intel Xeon).", "Together these used 9.6 vCPU-hours."]}}